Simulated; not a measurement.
{"formula": "ZrO2", "space_group": "P2_1/c", "property": "relaxed structure and ground state", "method": {"name": "rev-vdW-DF2", "program": "VASP 6.6.1", "in_general": "The crystal is relaxed with density functional theory in VASP, a plane-wave PAW code, using rev-vdW-DF2, a nonlocal van der Waals functional, with spin. DFT starts from a learned potential's guess (PET-MAD or PET-OMat) where that lies near the starting structure, and from the starting structure too where the guess goes far. A few collinear magnetic orders are tried wherever a moment survives, and the relaxation keeps the starting symmetry unless such an order lowers it. All this is at 0 K, for perfectly ordered crystals, without zero-point energy, spin–orbit coupling or a Hubbard U. VASP gives the energies, forces and stresses, and our own optimiser moves the atoms and the cell, with the stress corrected for the finite cutoff."}, "structure": {"cell": {"a": 5.15, "b": 5.244, "c": 5.319, "beta": 99.34}, "sites": [["Zr", "4e", 0.2231, 0.0423, 0.2905], ["O", "4e", 0.0522, 0.7418, 0.52], ["O", "4e", 0.4277, 0.1601, 0.6617]], "relaxed_in": "rev-vdW-DF2", "starting_structure": "a measured one from the Crystallography Open Database", "before_relaxation": {"space_group": "P2_1/c", "cell": {"a": 5.148, "b": 5.21, "c": 5.316, "beta": 99.21}, "sites": [["Zr", "4e", 0.2247, 0.0399, 0.2909], ["O", "4e", 0.051, 0.7401, 0.522], ["O", "4e", 0.432, 0.171, 0.658]]}}, "values": {"volume_Å3_per_atom": 11.81, "density_g_per_cm3": 5.77, "formation_energy_eV_per_atom": -3.634, "band_gap_eV": 3.6, "least_direct_gap_eV": 3.65, "magnetic_order": "none"}, "measured": ["Measured at 298 K: a = 5.148 Å, b = 5.210 Å, c = 5.316 Å and β = 99.21° (Suzuki-Muresan et al., Journal of Applied Crystallography, 2010; COD 2300296). The relaxed volume is 0.7% larger. In the measured cell, the relaxed fractional coordinates put every atom within 0.07 Å of its measured place."], "notes_on_the_results": {"notes": ["Relaxed ZrO₂: space group P2_1/c, 12 atoms in the primitive cell, 11.81 Å³ per atom, 5.77 g/cm³", "Neighbours: Zr has 7 O at 2.06 to 2.26 Å. O1 has 4 Zr at 2.16 to 2.26 Å. O2 has 3 Zr (1 at 2.06, 1 at 2.07 and 1 at 2.17 Å). The shortest Zr–Zr distance is 3.35 Å.", "Formation energy: −3.634 eV per atom, from hcp Zr (space group P6_3/mmc) and O₂ molecules.", "Magnetism: no moments survive from a start with parallel spins.", "Band gap (rev-vdW-DF2): 3.60 eV, indirect, from Γ to the zone-boundary point k = (0.5, 0, 0). The least direct gap is 3.65 eV, at a point near k = (0.45, 0, 0.14). Here k is in the reciprocal axes of the conventional cell."]}, "run_times": {"this_calculation": ["VASP, rev-vdW-DF2 single point, 2 runs (12 atoms): 59 s (36 k-points, spin-polarised, light settings) and 1.9 min (144 k-points) on 16 vCPUs (Intel Xeon).", "The learned potential PET-OMat, finite-difference Hessian to precondition DFT's relaxation (12 atoms): 14 s on 4 vCPUs (AMD EPYC).", "VASP, rev-vdW-DF2 relaxation (12 atoms, 36 k-points, 4 steps): 2.2 min on 16 vCPUs (AMD EPYC).", "VASP, rev-vdW-DF2 single point with band energies (12 atoms, 72 k-points, bands at 189 k-points): 2.3 min on 16 vCPUs (Intel Xeon).", "Together these used 2.0 vCPU-hours."]}}